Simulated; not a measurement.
{"formula": "MnZrTaO6", "space_group": "P4_2nm", "property": "magnetic ground state among collinear orders", "method": {"name": "r²SCAN+U (U = 1.7 eV on Mn)", "program": "dft", "known_error": "On oxides and halides with a U in our tests, it told rightly whether a magnet has a net moment or is an antiferromagnet in 158 of 184, missed measured ordered moments by 0.3 μB on average, and gave an order to 10 of 11 that really have none. Its competing phases and elements may have used one too. Put on one zero, their energies agreed within 0.13 meV per atom in nine of ten, but about one magnetic run in fifty ended in another state."}, "notes": ["The moments are spins alone, and a site's is that within a sphere whose radius is about 0.4 of its atom's shortest bond.", "A label such as O2 counts that element's sites, in the structure's order.", "The values with spin–orbit coupling rest on a further run, with no atom moved and the spins started along c. All the others leave it out.", "In our tests on oxides, the gap in r²SCAN with a U missed measured ones by 0.5 eV on average, and was about as often too wide as too narrow."], "caution": "Some of these results are doubtful; see the notes after them.", "values": {"magnetic_order": "antiferromagnetic", "kind_of_order_is_decided_in_this_method": true, "net_moment_μB_per_formula_unit": 0.0, "site_moments_μB": {"Mn": [3.4, -3.4], "O2": [0.03, -0.03]}, "with_spin_orbit": {"sizes_of_spin_moments_μB": {"Mn": 3.4}}, "without_it_on_the_same_k_points": {"sizes_of_spin_moments_μB": {"Mn": 3.4}}, "list_of_orders": [{"order": "the ground state's order (spins opposed in half of the Mn–Mn pairs at 4.79 Å and half at 5.72 Å)", "energy_meV_per_magnetic_atom": -7.5}, {"order": "spins opposed in all of the Mn–Mn pairs at 4.79 Å and half at 5.72 Å", "energy_meV_per_magnetic_atom": -0.1}, {"order": "parallel spins", "energy_meV_per_magnetic_atom": 0}, {"order": "spins opposed in none of the Mn–Mn pairs at 4.79 Å and half at 5.72 Å", "energy_meV_per_magnetic_atom": 1.2}]}, "structure": {"cell": {"a": 4.794, "c": 9.219}, "sites": [["Mn", "2a", 0, 0, 0], ["Zr", "2a", 0, 0, 0.3329], ["Ta", "2a", 0, 0, 0.6657], ["O", "4c", 0.1867, 0.1867, 0.8375], ["O", "4c", 0.19, 0.19, 0.5112], ["O", "4c", 0.1999, 0.1999, 0.1616]], "relaxed_in": "r²SCAN+U (U = 1.7 eV on Mn)", "starting_structure": "a calculated one from the Alexandria database"}, "ground_state": {"method": "r²SCAN+U", "program": "dft", "energy_above_hull_meV_per_atom": 46}, "notes_on_the_results": {"notes": ["By their coarse meshes of k-points, the list's energies can be several meV off.", "Spins are opposed in half of the Mn–Mn pairs at 4.79 Å and in half at 5.72 Å. The spins form (100) layers 2.4 Å apart, two up and two down.", "This is the lowest state found from seven collinear starts. The list's distances and energies, per Mn, are from rougher runs with fewer k-points, on the structure relaxed from parallel spins. With the full k-points, and relaxed only where that promised a gain, this state lies 7.5 meV per Mn below parallel spins. Relaxing this order promised next to no gain, so its structure is the one to which the parallel start relaxed. The list leaves out further states, from +2.6 up.", "The electrons with a U may settle in several states, and this is the lowest that a search found in this cell."]}}